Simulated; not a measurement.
{"property": "capture of carriers at a defect's level", "host": "silicon", "formula": "Si", "space_group": "Fd-3m", "defect": "B on a site of Si next to Pt on a site of Si", "symbol": "B_Si–Pt_Si", "level": "(+1/0)", "series": ["Capture at the levels of B_Si–Pt_Si in silicon", "Capture at the (+1/0) level of B_Si in silicon, alone and with a neighbouring defect", "Capture at the (+1/0) level of Pt_Si in silicon, alone and with a neighbouring defect"], "method": "Every value is calculated by DFT, and not measured, in our plane-wave PAW DFT code. Each is under its method's name: the screened hybrid HSE06; DD-r²SCAN, which is r²SCAN with a share of 1/ε∞ = 0.089 of unscreened exact exchange; the middle-range hybrid HISS; or plain r²SCAN, whose gap is too narrow. The cell has 216 sites, on r²SCAN's lattice, with a shifted 2×2×2 k-mesh and smooth cutoffs centred on 330 eV (HSE06 and HISS) and 570 eV (DD-r²SCAN and r²SCAN). Each charge's start came from a search of many sites, shapes and spins in r²SCAN and HSE06, on an earlier build. HSE06 relaxed those starts. To find two states that a downhill path joins, one charge's structure is then given the other charge and relaxed. Each method relaxed both states at those spins, and followed each along the line through the minima, with closed shells kept unpolarised. Lower electronic states were searched for at both minima's structures, and not at the other points. The points take a looser SCF tolerance than the default, which moved a test's energy by under 0.2 meV. Where the carrier leaves its orbital on the defect, the difference of the two curves is extended as a straight line. Levels have Kumagai and Oba's correction (Phys. Rev. B 89, 195205), and count from that method's own band edges. Cross-sections follow Alkauskas, Yan and Van de Walle (Phys. Rev. B 90, 075202), on each method's anharmonic curves. All take HSE06's electron–phonon coupling with the bands within 26 meV of the edge, uncorrected for the cell's charge, and a point charge's Sommerfeld factor at HSE06's harmonic mean mass. That analysis is by our own code. There is no spin–orbit coupling, dispersion term, vibrational entropy or narrowing of the gap by vibrations.", "lab_check": {"result": "This kind missed most of the marks that were set before it was compared with measurements. Only its levels passed. The figures are HSE06's, mostly for Si, Ge and GaN, and no gate oxide or silicon nitride was checked.", "levels": "Passed in HSE06 and DD-r²SCAN, and missed in the other two. 55 of 57 were found, and missed by 0.13 eV on average (10% of the gap), and by up to 0.67. DD-r²SCAN's missed by 0.13, HISS's by 0.18 and r²SCAN's by 0.28. Differences within a host missed by 0.14 eV, which is 90% of their mean size, though those over 0.2 eV had the right sign in 93% of pairs. The only three in oxides (Ga₂O₃ and ZnO) were all about 0.4 eV too shallow (34 to 71% of their depth). HSE06's gaps of GaN and AlN are 8% too narrow, and the other hybrids' 5 to 16% too wide. Oxides' gaps may be further off.", "relaxation_energies": "Missed. 20 were too large by 0.17 eV on average (53% of the measured mean), as an offset and not a factor, and the other hybrids' were larger still. In GaN about 0.07 eV of that comes from how the measured ones are defined. Changes within a host were good to 28%, and those over 0.1 eV had the right sign in 96% of pairs. Ten phonon energies were 37% too low, largely as they leave out the ions beyond the cell.", "light": "Missed. All 16 energies were too low, by 0.45 eV on average (17%; DD-r²SCAN's missed by 12% and HISS's by 11%) and by up to 1.3 in ZnO, though changes over 0.2 eV within a host all had the right sign. Ten widths in GaN were within 11% on average, but their order was unreliable.", "cross_sections": "Missed badly. 30 of 44 got a value. The 16 that release under three times their relaxation energy were off by a median factor of 10, and by up to 10⁵. The other 14 were off by a median factor of about 6,000, and by up to 10¹⁰ or more, nearly all too low, as were all 7 at attractive centres.", "barriers": "Missed. The cross-sections' own had a value for only 11, which missed by 0.02 eV on average, or as much as their size. Of the 16 classical barriers on the curves, 8 were under 0.1 eV, and the rest were 0.12 to 2.3 eV. So a high barrier or a small cross-section here doesn't show that the real capture is slow."}, "known_error": "A random sample, of 69 levels of 25 defects, was repeated in HSE06 in a cell about twice as large, at one k-point. In gaps over 2 eV the levels moved by 0.3% of the gap on average, the relaxation energies by 1.5% of their mean and the barriers by 5% of theirs. In narrower gaps those were 1.3%, 7% and 27%, the last mostly in a few cases. Cross-sections typically moved under twofold, but at worst by over 10⁵ (in Ge). By the later, fuller set of those repeats, about one in nine distances between the minima, and one in seven Huang–Rhys factors, moved by 10% or more. Searching 26 crossings in all coordinates changed their barriers by about 20% of their mean, and lowered 5 by over 0.1 eV. In a small cell, VASP's HSE06 repeated 172 sums of the two relaxation energies to 0.3% of their mean in the wider gaps, and to 0.5% in the narrower. In one more it ended in another electronic state, and was 55% higher. A barrier that rests on an extended curve is rough. Searching 61 defects again, with three times the random moves, found a lower state at 7 of their 183 stable charges (4%).", "definitions": "Q is the mass-weighted distance along the straight line from the higher charge's minimum (x = 0) to the lower's (x = 1). A charge's relaxation energy is its energy at the other's structure above its own minimum. Its phonon energy is from the cell's curvature along Q about that minimum, and its Huang–Rhys factor counts the phonons in its relaxation. A barrier on the curves is the least classical energy at which the two states meet, with the carrier at its band's edge. Tunnelling or a crossing off the line can make a real activation energy far lower, and a repulsive centre's field adds to it. Marcus's is (released − λ)²/4λ, for the mean relaxation energy λ, where the two are within twofold. A capture is inverted if it releases more than the final charge's relaxation energy. Light's energies are vertical ones, between the level and that band's edge. They're given where they lie in the gap and both charges keep the carrier on the defect, and don't show that it glows. A width is at half height, for a Gaussian. It takes one vibration along the line for all those in the cell, and so is narrower than they would give wherever soft and stiff ones both take part. A cross-section is for direct capture by many phonons alone, into one final structure, and is the coefficient over √(3kT/m), with the density-of-states mass. It leaves out capture through excited or hydrogen-like states, other vibrations, Auger capture and light, so a real one can be far larger. The carrier is taken to be in its band, though many oxides trap holes by themselves. A host's atom between the sites, with an empty site beside it, has sometimes just swung aside by about 1 Å, with its bonds whole. A small v is a vacancy.", "band_gap_eV": {"HSE06": 1.14, "DD-r²SCAN": 1.15, "HISS": 1.42, "r²SCAN": 0.77}, "level_above_valence_band_eV": {"HSE06": 0.27, "DD-r²SCAN": 0.27, "HISS": 0.36, "r²SCAN": 0.15}, "distance_between_the_minima_u½Å": {"HSE06": 1.32, "DD-r²SCAN": 1.27, "HISS": 1.36, "r²SCAN": 1.2}, "longest_move_of_an_atom_Å": {"HSE06": 0.07, "DD-r²SCAN": 0.07, "HISS": 0.08, "r²SCAN": 0.06}, "states": [{"charge": 1, "net_spin_μB": 0, "structure_in_HSE06": "One Pt lies 0.36 Å from a 4-fold site of Si, with 1 B at 2.18 Å and 3 Si at 2.40 Å. One B lies on a 4-fold site of Si, with 3 Si at 2.08 Å and 1 Pt at 2.18 Å. Those two atoms are 2.18 Å apart.", "relaxation_energy_eV": {"HSE06": 0.08, "DD-r²SCAN": 0.07, "HISS": 0.09, "r²SCAN": 0.06}, "phonon_energy_meV": {"HSE06": 19, "DD-r²SCAN": 19, "HISS": 21, "r²SCAN": 18}, "Huang_Rhys_factor": {"HSE06": 4.0, "DD-r²SCAN": 3.7, "HISS": 4.5, "r²SCAN": 3.2}}, {"charge": 0, "net_spin_μB": 1, "structure_in_HSE06": "One Pt lies 0.42 Å from a 4-fold site of Si, with 1 B at 2.16 Å and 3 Si at 2.38 Å. One B lies on a 4-fold site of Si, with 3 Si at 2.07 Å and 1 Pt at 2.16 Å. Those two atoms are 2.16 Å apart.", "relaxation_energy_eV": {"HSE06": 0.09, "DD-r²SCAN": 0.08, "HISS": 0.1, "r²SCAN": 0.07}, "phonon_energy_meV": {"HSE06": 20, "DD-r²SCAN": 20, "HISS": 22, "r²SCAN": 20}, "Huang_Rhys_factor": {"HSE06": 4.2, "DD-r²SCAN": 3.9, "HISS": 4.8, "r²SCAN": 3.3}}], "electron_capture": {"reaction": "B_Si–Pt_Si(+1) + e⁻ → B_Si–Pt_Si(0)", "centre": "attractive", "energy_released_eV": {"HSE06": 0.87, "DD-r²SCAN": 0.88, "HISS": 1.06, "r²SCAN": 0.62}, "barrier_rests_on_an_extended_curve_in": "HSE06, DD-r²SCAN, HISS and r²SCAN", "barrier_on_the_curves_eV": {"HSE06": 1.44, "DD-r²SCAN": 1.59, "HISS": 1.82, "r²SCAN": 1.06}, "Marcus's_barrier_eV": {"HSE06": 1.88, "DD-r²SCAN": 2.14, "HISS": 2.37, "r²SCAN": 1.25}, "emitted_light_eV": {"HSE06": 0.78, "DD-r²SCAN": 0.8, "HISS": 0.96, "r²SCAN": 0.55}, "its_width_at_0_K_eV": {"HSE06": 0.1, "DD-r²SCAN": 0.1, "HISS": 0.11, "r²SCAN": 0.09}, "absorbed_light_that_frees_the_carrier_eV": {"HSE06": 0.94, "DD-r²SCAN": 0.95, "HISS": 1.16, "r²SCAN": 0.68}, "doubts_on_the_cross_section": "In HSE06 the capture releases over three times its relaxation energy, where one vibration gives far too little, and other routes usually take over. An attractive centre often captures much faster through its hydrogen-like states.", "direct_multiphonon_cross_section_at_300_K_cm²": {"HSE06": "under 1e-24", "DD-r²SCAN": "under 1e-24", "HISS": "under 1e-24", "r²SCAN": "under 1e-24"}, "in_HSE06": {"coupling_eV_per_u½Å": 0.0027, "coupling_taken_at": "B_Si–Pt_Si(0)", "Sommerfeld_factor_at_300_K": 7.4}}, "hole_capture": {"reaction": "B_Si–Pt_Si(0) + h⁺ → B_Si–Pt_Si(+1)", "centre": "neutral", "energy_released_eV": {"HSE06": 0.27, "DD-r²SCAN": 0.27, "HISS": 0.36, "r²SCAN": 0.15}, "barrier_rests_on_an_extended_curve_in": "HSE06 and DD-r²SCAN", "barrier_on_the_curves_eV": {"HSE06": 0.18, "DD-r²SCAN": 0.22, "HISS": 0.28, "r²SCAN": 0.05}, "Marcus's_barrier_eV": {"HSE06": 0.11, "DD-r²SCAN": 0.13, "HISS": 0.17, "r²SCAN": 0.03}, "emitted_light_eV": {"HSE06": 0.2, "DD-r²SCAN": 0.2, "HISS": 0.26, "r²SCAN": 0.09}, "its_width_at_0_K_eV": {"HSE06": 0.09, "DD-r²SCAN": 0.08, "HISS": 0.1, "r²SCAN": 0.07}, "absorbed_light_that_frees_the_carrier_eV": {"HSE06": 0.36, "DD-r²SCAN": 0.35, "HISS": 0.46, "r²SCAN": 0.22}, "doubts_on_the_cross_section": "In HSE06 the capture releases over three times its relaxation energy, where one vibration gives far too little, and other routes usually take over.", "direct_multiphonon_cross_section_at_300_K_cm²": {"HSE06": 5.4e-16, "DD-r²SCAN": 2.6e-16, "HISS": 5.7e-17, "r²SCAN": 1.1e-14}, "its_range_among_the_hybrids_in_decades": 1.0, "in_HSE06": {"coupling_eV_per_u½Å": 0.024, "coupling_taken_at": "B_Si–Pt_Si(+1)", "Sommerfeld_factor_at_300_K": 1.0, "coefficient_at_300_K_cm³_per_s": 8.3e-09, "cross_section_cm²": {"150 K": 1.1e-16, "450 K": 1.4e-15}, "its_activation_energy_near_300_K_eV": 0.06}}, "agreement_between_methods": {"the_level_lies": {"in the gap's lower half": "HSE06, DD-r²SCAN, HISS and r²SCAN"}, "the_lower_barrier_on_the_curves_is": {"the hole's": "HSE06, DD-r²SCAN, HISS and r²SCAN"}, "the_electron's_capture_is": {"inverted": "HSE06, DD-r²SCAN, HISS and r²SCAN"}, "the_hole's_capture_is": {"inverted": "HSE06, DD-r²SCAN, HISS and r²SCAN"}, "range_of_λ_among_the_hybrids_as_percent_of_its_mean": 27}, "atoms_in_HSE06": {"orbital_that_takes_the_carrier": "By Löwdin's projections at x = 0.5 and one k-point, which can make like atoms differ, it has 28% on B1 (mostly p) and 10% on Pt1 (mostly d), and 11% on the half of the atoms that is furthest from the defect.", "bonds_and_near_distances_that_change_most_Å_from_+1_to_0": ["Si9–Si1 2.415 → 2.391", "Si7–Si3 2.415 → 2.391", "Si2–Si8 2.415 → 2.392", "Pt1–B1 2.178 → 2.156", "Si4–Pt1 2.397 → 2.381", "Si6–Pt1 2.397 → 2.381"], "columns": "atom | place at x = 0, in Å from the defect's middle | move to x = 1, in Å | moments at x = 0 and 1, in μB", "nearest_atoms": ["Pt1 | 0.63 -0.63 -0.63 | -0.03 0.03 0.03 | 0.00 0.18", "B1 | -0.63 0.63 0.63 | -0.02 0.02 0.02 | 0.00 0.19", "Si1 | -1.75 -0.73 1.75 | -0.01 0.04 0.01 | 0.00 0.03", "Si2 | 0.73 1.75 1.75 | -0.04 0.01 0.01 | 0.00 0.03", "Si3 | -1.75 1.75 -0.73 | -0.01 0.01 0.04 | 0.00 0.03", "Si4 | -0.47 -2.13 -2.13 | 0.07 0.01 0.01 | 0.00 0.03", "Si5 | 2.13 -2.13 0.47 | -0.01 0.01 -0.07 | 0.00 0.04", "Si6 | 2.13 0.47 -2.13 | -0.01 -0.07 0.01 | 0.00 0.04", "Si7 | -3.21 3.21 0.52 | -0.01 0.01 0.00 | 0.00 0.04", "Si8 | -0.52 3.21 3.21 | 0.00 0.01 0.01 | 0.00 0.04", "Si9 | -3.21 0.52 3.21 | -0.01 0.00 0.01 | 0.00 0.04"]}, "curves_in_HSE06": {"columns": "x | Q in u½Å | the cell's energy in eV above its own minimum, of B_Si–Pt_Si(+1) | of B_Si–Pt_Si(0). Brackets mark a point that the curve leaves out, as one charge's electrons are changing their state there or before it, and a dash one that wasn't obtained.", "points": ["-5.77 | -7.59 | 2.590 | –", "-4.22 | -5.56 | 1.397 | –", "-2.77 | -3.65 | 0.601 | (0.933)", "-1.35 | -1.77 | 0.141 | 0.471", "0.00 | 0.00 | 0.000 | 0.087", "0.25 | 0.33 | 0.005 | 0.049", "0.50 | 0.66 | 0.019 | 0.022", "0.75 | 0.99 | 0.043 | 0.005", "1.00 | 1.32 | 0.077 | 0.000", "2.27 | 2.99 | 0.391 | 0.140", "3.63 | 4.77 | (0.983) | 0.598", "5.02 | 6.61 | (1.837) | 1.393", "6.53 | 8.59 | (3.014) | 2.582"]}, "host_crystal": {"primitive_cell_Å": ["0.0000 2.7221 -2.7221", "-2.7221 -2.7221 0.0000", "0.0000 2.7221 2.7221"], "supercell_matrix": [[-3, -6, -3], [-3, 0, 3], [-3, 0, -3]], "nearest_image_Å": 16.3, "means_over_directions_in_HSE06": {"optical_permittivity": 11.22, "static_permittivity": 11.2}, "masses_of_one_band_and_valley_in_HSE06": {"electron": {"density_of_states": 0.32, "harmonic_mean": 0.26}, "hole": {"density_of_states": 0.57, "harmonic_mean": 0.22}}}, "run_times": ["HSE06 relaxation and search for lower electronic states in our DFT code, 3 runs (216 atoms): 29 to 39 s each on one H100.", "HSE06 in our DFT code: both charges' relaxations, the points of both curves, and the searches for lower electronic states (216 atoms): 352 s on one H100.", "HSE06 relaxation of the perfect supercell, and band edges in the primitive cell, in our DFT code (216 atoms): 14 s on one H100.", "HSE06 electron–phonon couplings with the band edges in our DFT code (216 atoms): 233 s on one H100.", "DD-r²SCAN in our DFT code: both charges' relaxations, the points of both curves, and the searches for lower electronic states (216 atoms): 1,063 s on one H100.", "DD-r²SCAN relaxation of the perfect supercell, and band edges in the primitive cell, in our DFT code (216 atoms): 26 s on one H200.", "HISS in our DFT code: both charges' relaxations, the points of both curves, and the searches for lower electronic states (216 atoms): 370 s on one H100.", "HISS relaxation of the perfect supercell, and band edges in the primitive cell, in our DFT code (216 atoms): 37 s on one H200.", "r²SCAN in our DFT code: both charges' relaxations, the points of both curves, and the searches for lower electronic states (216 atoms): 4,687 s on 32 vCPUs (Intel Xeon 6975P-C).", "r²SCAN relaxation of the perfect supercell, and band edges in the primitive cell, in our DFT code (216 atoms): 57 s on 32 vCPUs (AMD EPYC)."]}